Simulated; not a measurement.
{"formula": "Sc4PdZn2In", "space_group": "R-3m", "property": "optical response and colour of a metal", "method": {"name": "r²SCAN", "program": "dft", "known_error": "In our tests on 21 metals, its reflectance near 633 nm missed the measured one by 4 percentage points in the median, but by 19 to 28 in copper, TiN and AuAl₂, and in an earlier test by 38 in VN."}, "notes": ["The spectrum is that of independent particles, without local fields or spin–orbit coupling. The free electrons' damping isn't calculated, but taken as 0.1 eV. The transitions between bands are smeared by 0.1 eV, and their lifetimes, which would smooth peaks and dips, are left out.", "A reflectance is a flat surface's at normal incidence, and the colour is that of its mirror reflection in daylight. They and ε are means over polarisations. The film is free-standing and has that mean ε, and the sunlight is AM1.5G. The sphere is far smaller than the wavelength, and a value for a range is a mean over photon energy.", "The lowest plasmon is taken as the first energy at which ε₁ rises through zero with an ε₂ under 2, or under 5 if that zero is sharp. The strongest peak of energy loss can lie far higher. Over 8 eV ε₁ often grazes zero, so the plasmon can be many eV wide, and another zero could have counted. Its energy hasn't been tested against measurement."], "values": {"unscreened_plasma_energy_of_free_electrons_eV": 3.79, "polarisation_of_plasmon_and_onset": "none, as they are those of the mean ε", "lowest_plasmon_eV": 12.82, "interband_onset_eV": null, "reflectance_percent": {"450 nm": 43, "550 nm": 45, "633 nm": 48, "650 nm": 47}, "permittivity_at_633_nm": {"ε1": 0.9, "ε2": 15}, "interband_ε2": {"0.5 eV": 67, "0.75 eV": 20, "1 eV": 14, "1.25 eV": 16, "1.5 eV": 16, "2 eV": 14, "3 eV": 11, "5 eV": 10}, "colour_CIELAB": {"L*": 73, "a*": 3, "b*": 3, "C*": 4}, "sunlight_absorbed_by_an_opaque_piece_percent": 47, "daylight_through_a_10_nm_film_percent": 34, "width_of_hyperbolic_range_eV": 0.0, "absorption_of_a_small_sphere_in_water_um2_per_um3": {"400 to 700 nm": 18, "700 to 1350 nm": 8.6}, "mean_interband_ε2_from_800_to_2500_nm": 21}, "structure": {"cell": {"a": 4.79, "c": 23.322}, "sites": [["Sc", "6c", 0, 0, 0.1182], ["Sc", "6c", 0, 0, 0.37], ["Pd", "3a", 0, 0, 0], ["Zn", "6c", 0, 0, 0.247], ["In", "3b", 0, 0, 0.5]], "relaxed_in": "r²SCAN", "starting_structure": "a calculated one from the Alexandria database"}, "ground_state": {"method": "r²SCAN", "program": "dft", "energy_above_hull_meV_per_atom": 26, "magnetic_order": "none"}, "notes_on_the_results": {"notes": ["The mean ε₁ first rises through zero at 1.66 eV, but with an ε₂ of 15 that is too damped to count as a plasmon. The lowest zero that is sharp, or has little loss, is the plasmon at 12.82 eV.", "Up to 8 eV, the mean ε₂ of the transitions between bands has a local peak of 11 at 4.0 eV. It is already over 1 at 0.3 eV, the lowest energy that is looked at, so no onset is given. A clear window, in which it stays under 1 just above the plasmon, is looked for only where the plasmon lies under 5 eV.", "Between 0.5 and 5 eV, a small sphere of it in water absorbs with its most prominent peak at 3.48 eV, where its cross-section for each volume is 33 μm² per μm³ and ε is 0.02 + 9.5i for the polarisation that absorbs most. By 5 eV that cross-section has risen further, to 47. The sphere's plasmon needs ε₁ near −3.5 and a small ε₂.", "From 1.23 eV to 1.39 eV, ε₁ is negative for one polarisation and positive for another, and that is the widest of several such stretches. But to count as hyperbolic it has to be larger in size than ε₂ in both, and no such range is 0.05 eV wide. Within that stretch it comes nearest at 1.28 eV, where ε is 0.77 + 17i across c and −4.8 + 17i along c."]}, "run_times": {"this_property": ["r²SCAN single point with independent-particle optics (8 atoms, 500 k-points, 122 bands, k·p interpolation between the k-points): 48 s on 4 vCPUs (AMD EPYC)."]}}